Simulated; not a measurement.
{"formula": "BaLaAgSe3", "space_group": "Pnma", "property": "band gap", "method": {"name": "HSE06, without phonons or spin–orbit coupling, but for the values that name the coupling", "program": "dft", "known_error": "In our tests on 80 compounds of Cu or Ag, HSE06 missed the measured gap by 0.35 eV on average, and was usually too narrow."}, "structure": {"cell": {"a": 11.856, "b": 4.519, "c": 12.429}, "sites": [["Ag", "4c", 0.2461, 0.25, 0.2159], ["Ba", "4c", 0.3122, 0.25, 0.5029], ["La", "4c", 0.4896, 0.25, 0.8145], ["Se", "4c", 0.0386, 0.25, 0.1455], ["Se", "4c", 0.2233, 0.25, 0.815], ["Se", "4c", 0.3996, 0.25, 0.0595]], "relaxed_in": "r²SCAN+rVV10", "starting_structure": "a calculated one from the Open Quantum Materials Database"}, "values": {"band_gap_eV": 2.04, "gap_type": "direct", "valence_top_at": "Γ", "conduction_bottom_at": "Γ", "least_direct_gap_eV": 2.04, "band_gap_with_spin_orbit_eV": 2.01}, "ground_state": {"method": "r²SCAN+rVV10", "program": "dft", "energy_above_hull_meV_per_atom": 26, "band_gap_eV": 1.62, "magnetic_order": "none"}, "notes_on_the_results": {"notes": ["The gap with spin–orbit coupling is HSE06's, less the 0.03 eV that the coupling takes from the gap in r²SCAN on this structure.", "The remaining notes are on the crystal's structure and ground state.", "The crystal lies 26 meV per atom above another structure of this formula, one built by analogy with a form of BaYAgSe₃, in space group Cmcm."]}, "run_times": {"this_property": ["HSE06 single point with band energies (24 atoms, 20 k-points, bands at 3 k-points): 71 s on 32 vCPUs (Intel Xeon).", "r²SCAN single point (24 atoms, 20 k-points): 36 s on 4 vCPUs (Intel Xeon).", "r²SCAN single point (24 atoms, 72 k-points): 22 s on 16 vCPUs (Intel Xeon).", "r²SCAN single point with band energies (24 atoms, 20 k-points, bands at 45 k-points): 53 s on 16 vCPUs (Intel Xeon).", "r²SCAN single point with band energies (24 atoms, 20 k-points, bands at 4 k-points): 1.8 min on 4 vCPUs (Intel Xeon).", "r²SCAN+SOC single point with band energies (24 atoms, 20 k-points, with a search for the band edges over many further k-points): 91 s on 16 vCPUs (Intel Xeon).", "Together these used 92 vCPU-minutes.", "Of these, the runs added for a study of the band edges with spin–orbit coupling (methods run: r²SCAN, r²SCAN+SOC) used 54 vCPU-minutes.", "A calculation may also rest on runs that weren't added for it."]}}